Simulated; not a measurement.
{"formula": "Ba3Ta6Si4O26", "space_group": "P-62m", "property": "quasiparticle band gap", "method": {"name": "G₀W₀ from r²SCAN, without phonons or spin–orbit coupling, but for the values that name the coupling", "program": "dft", "known_error": "In our tests on 47 oxides of early transition metals, G₀W₀ from r²SCAN was nearly always too wide: by 0.3 eV on average against ten band gaps, and by 1.2 against 37 edges of absorption. With Ti, V or Cr that is probably partly because our basis is incomplete."}, "notes": ["For the gap with spin–orbit coupling, each band edge is moved as the coupling moves it in r²SCAN.", "Excitons absorb light below this gap: by some tens of meV in a covalent semiconductor, by up to several tenths of an eV in an oxide, and by 1 to 4 eV where molecular ions or separate groups, such as NO₂⁻ or VO₄³⁻, hold them.", "The DFT code gives the quasiparticle levels, and our own scripts extrapolate them in plane waves and k-points and interpolate them onto a denser mesh of k-points."], "caution": "Some of these results are doubtful; see the notes after them.", "values": {"band_gap_eV": 5.2, "gap_type": "direct, or nearly so", "valence_top_at": "Γ", "conduction_bottom_at": "Γ", "least_direct_gap_eV": 5.2, "numerical_error_eV": 0.08, "quasiparticle_weight_at_valence_top": 0.76, "quasiparticle_weight_at_conduction_bottom": 0.81, "gap_between_the_same_states_in_r²SCAN_eV": 3.63, "gap_between_the_same_states_with_bare_exchange_eV": 13.7, "band_gap_with_spin_orbit_eV": 5.17, "least_direct_gap_with_spin_orbit_eV": 5.17}, "structure": {"cell": {"a": 9.034, "c": 7.737}, "sites": [["Ba", "3f", 0.3972, 0, 0], ["Ta", "6i", 0.7618, 0, 0.256], ["Si", "4h", "1/3", "2/3", 0.2933], ["O", "2d", "1/3", "2/3", 0.5], ["O", "3f", 0.773, 0, 0], ["O", "3g", 0.7197, 0, 0.5], ["O", "6i", 0.1786, 0, 0.2676], ["O", "12l", 0.1826, 0.6948, 0.2151]], "relaxed_in": "r²SCAN", "starting_structure": "a measured one from the Crystallography Open Database"}, "ground_state": {"method": "r²SCAN", "program": "dft", "energy_above_hull_meV_per_atom": 0, "band_gap_eV": 3.63, "band_gap_with_spin_orbit_eV": 3.6, "magnetic_order": "none"}, "notes_on_the_results": {"notes": ["Those differ slightly, which adds to the error of any difference between the runs, and can by itself fail a check.", "Other k-points, in another valley or along a flat band, lie so near an edge in energy that whether the gap is direct is too close to tell. Taken at face value, the valence band is about as high at M as at Γ, and the conduction band is 0.04 eV higher at M than at Γ.", "On 12 k-points, with the screening and the empty bands cut off at 100 eV, G₀W₀'s gap is an unconverged 4.93 eV. Extrapolating the mesh, from 8 and 12 points, changes that by −0.05 eV. Extrapolating the basis, by runs with harder PAW files and cutoffs of up to 260 eV on a coarser mesh, and by a remainder that is fitted to higher cutoffs in small cells, changes it by +0.32 eV. The numerical error is about ±0.08 eV, mostly from the basis."]}, "run_times": {"this_property": ["G₀W₀@r²SCAN quasiparticle energies with their ground state, 2 runs (39 atoms, 1,382 bands, 100 eV screening cutoff): 70 s (12 k-points) and 92 s (2×2×2 k-mesh) on 16 vCPUs.", "G₀W₀@r²SCAN quasiparticle energies with their ground state (39 atoms, 1 k-point, 1,382 bands, 100 eV screening cutoff): 24 s on 4 vCPUs (AMD EPYC).", "G₀W₀@r²SCAN quasiparticle energies with their ground state, 2 runs (39 atoms, 1 k-point): 2.3 min (1,518 bands, 105 eV screening cutoff) and 7.8 min (2,814 bands, 165 eV screening cutoff) on 16 vCPUs (Intel Xeon).", "G₀W₀@r²SCAN quasiparticle energies with their ground state (39 atoms, 1 k-point, 5,387 bands, 260 eV screening cutoff): 7.5 min on 60 vCPUs (AMD EPYC).", "r²SCAN single point with band energies, 2 runs (39 atoms, 3×3×3 k-mesh): 14 s (bands at 2 k-points) and 17 s (bands at 1 k-point) on 4 vCPUs (AMD EPYC).", "r²SCAN+SOC single point with band energies (39 atoms, 3×3×3 k-mesh, with a search for the band edges over many further k-points): 24 s on 16 vCPUs (AMD EPYC).", "Together these used 11 vCPU-hours."]}}